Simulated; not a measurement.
{"formula": "CuAu3", "space_group": "Pm-3m", "property": "core-level shift in X-ray photoemission", "of": {"line": "Au 4f", "reference": "gold, in space group 225"}, "method": {"name": "r²SCAN without spin–orbit coupling, with a core electron lifted to the Fermi level on one atom in a supercell of 32 atoms, and the valence electrons relaxed (ΔSCF). Our own script subtracts the reference crystal's result", "program": "VASP 6.6.1", "known_error": "In our tests on 43 lines of metals it missed the measured shifts by 0.3 eV on average, and Pd's and Pt's in intermetallics were about 0.6 too high."}, "notes": ["A positive shift is a higher binding energy than the reference's. The initial-state part is from the level's depth in the ground state, and the screening part is positive where the hole is screened less well than in the reference. Satellites, vibrations and surfaces are left out.", "The level's depth is from the crystal's own cell, and the screening part from two runs of the supercell with the same settings, with the hole and without. There the hole's atom is a species of its own, and the others may have softer PAW files.", "The reference was calculated at its measured structure.", "The remaining notes are on the crystal's structure and ground state.", "A real form can lie above another if it is made at high pressure or temperature. DFT can also misrank two forms, as r²SCAN puts rutile above anatase, and hcp Co above bcc."], "caution": "The crystal's structure or ground state is in some doubt; see the notes after the results.", "structure": {"cell": {"a": 4.01}, "sites": [["Cu", "1a", 0, 0, 0], ["Au", "3c", 0, 0.5, 0.5]], "relaxed_in": "r²SCAN", "starting_structure": "a measured one from the Crystallography Open Database"}, "values": {"binding_energy_from_the_fermi_level_eV": 84.1, "binding_energy_shift_eV": 0.1, "initial_state_part_eV": 0.13, "screening_part_eV": -0.03, "counted_from": "the Fermi level", "reference_counted_from": "the Fermi level"}, "ground_state": {"method": "r²SCAN", "program": "our DFT code", "energy_above_hull_meV_per_atom": 13, "magnetic_order": "none"}, "notes_on_the_results": {"notes": ["The remaining notes are on the crystal's structure and ground state.", "Another structure of this formula, one from Alexandria in space group P4/mmm, lies 10 meV per atom below the crystal."]}, "run_times": {"this_property": ["VASP, r²SCAN ground state with its core levels, 2 runs: 14 s (1 atom, 23×23×23 k-mesh) and 37 s (4 atoms, 3,456 k-points) on 16 vCPUs (AMD EPYC).", "VASP, r²SCAN ΔSCF core-level binding energy from a ground state and a core-hole run, 2 runs: 2.1 min (27 atoms, 4×4×4 k-mesh) and 7.3 min (32 atoms, 54 k-points) on 16 vCPUs (AMD EPYC).", "Together these used 2.7 vCPU-hours.", "Its runs, timed or not, include those on its reference."]}}